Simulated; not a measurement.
{"formula": "Rh3PtSn", "space_group": "P-1", "property": "relaxed structure and formation energy", "method": {"name": "r²SCAN", "program": "dft", "known_error": "On alloys and other crystals with few anions or none in our tests, it missed measured formation enthalpies by 0.05 eV per atom and volumes by 1.5% on average. Its competing phases and elements may have used any of our builds. Put on one zero, their energies agreed within 0.13 meV per atom in nine of ten, but about one magnetic run in fifty ended in another state."}, "notes": ["A learned potential took the relaxation's first steps, and DFT finished it. No distortion of lower symmetry was looked for, except any that an order of spins or orbitals brings, so the crystal may be unstable against one.", "The values with spin–orbit coupling rest on a further run, with no atom moved and the spins started along c. All the others leave it out.", "The hull is built from a list of measured and predicted phases of these elements, in the same method. Most of those were relaxed by a learned potential and then loosely by DFT, which in a few left the potential's cell as it was.", "In our tests the cohesive energies of 22 transition metals missed by 0.4 eV per atom on average, and a compound carries its elements' errors in proportion.", "The states at the Fermi level are averaged over about 0.1 eV.", "A label such as Rh1 counts that element's sites, in the structure's order.", "The formation energy is relative to fcc Rh, fcc Pt and grey Sn.", "Our list of phases has no other structure of this formula, so none was compared.", "r²SCAN puts grey tin, the reference for Sn, about 0.1 eV per atom too far below white tin, the metal (against the real difference in Mehl et al., arXiv:2010.07168). So a metal's formation energy can be about 0.1 eV too high for each Sn atom, as our fit to measured intermetallics also finds, with a wide scatter. That changes its energy above the hull only where elemental Sn is a competing phase.", "The magnetic orders were compared without spin–orbit coupling, which is strong on Rh, and can change which is lowest.", "r²SCAN can give a metal moments that are too large, or that the real one lacks, and can choose the wrong order."], "values": {"formation_energy_eV_per_atom": -0.214, "energy_above_hull_meV_per_atom": 56, "cohesive_energy_eV_per_atom": 5.27, "band_gap_eV": 0.0, "states_at_fermi_level_per_eV_per_atom": 0.95, "unenhanced_sommerfeld_coefficient_mJ_per_K2_per_mol_of_atoms": 2.23, "density_g_per_cm3": 13.6, "volume_Å3_per_atom": 15.2, "magnetic_order": "ferromagnetic", "kind_of_order_is_decided_in_this_method": true, "net_moment_μB_per_formula_unit": 0.71, "formation_energy_with_spin_orbit_eV_per_atom": -0.211, "band_gap_with_spin_orbit_eV": 0.0, "states_at_fermi_level_with_spin_orbit_per_eV_per_atom": 0.97, "dimensions_of_bonding": 3, "is_polar": false, "nearest_neighbours_Å": {"Rh–Pt": 2.68, "Rh–Sn": 2.69, "Rh–Rh": 2.73}, "neighbours": {"Rh1": "8 Rh at 2.73 to 2.79 Å, 2 Pt at 2.74 Å and 2 Sn at 2.80 Å [cuboctahedron]", "Rh2": "2 Pt at 2.69 Å, 6 Rh (2 at 2.76, 2 at 2.79 and 2 at 2.86 Å) and 4 Sn at 2.83 Å [cuboctahedron]", "Rh3": "4 Pt at 2.68 to 2.84 Å, 3 Sn (1 at 2.69, 1 at 2.70 and 1 at 2.74 Å) and 5 Rh at 2.73 to 2.89 Å [cuboctahedron]", "Rh4": "3 Pt (1 at 2.69, 1 at 2.71 and 1 at 2.88 Å), 3 Sn (2 at 2.74 and 1 at 2.78 Å) and 6 Rh at 2.74 to 2.88 Å [cuboctahedron]", "Pt": "9 Rh at 2.68 to 2.88 Å, 2 Sn at 2.82 and 2.87 Å and 1 Pt at 2.84 Å [cuboctahedron]", "Sn": "9 Rh at 2.69 to 2.83 Å, 2 Pt at 2.82 and 2.87 Å and 1 Sn at 3.11 Å [cuboctahedron]"}, "lowest_mixture_of_other_formulas": [{"formula": "Rh3Sn", "space_group": "I4/mmm", "share_of_atoms": 0.4, "formation_energy_eV_per_atom": -0.289, "structure_is_from": "our own calculations"}, {"formula": "Pt2RhSn", "space_group": "P4/mmm", "share_of_atoms": 0.4, "formation_energy_eV_per_atom": -0.384, "structure_is_from": "OQMD"}, {"formula": "Rh", "share_of_atoms": 0.2}], "energy_above_that_mixture_meV_per_atom": 56}, "structure": {"cell": {"a": 4.724, "b": 5.513, "c": 6.354, "alpha": 76.38, "beta": 74.41, "gamma": 75.93}, "sites": [["Rh", "1a", 0, 0, 0], ["Rh", "1c", 0, 0.5, 0], ["Rh", "2i", 0.2016, 0.2922, 0.601], ["Rh", "2i", 0.404, 0.1135, 0.1958], ["Pt", "2i", 0.1895, 0.8053, 0.6158], ["Sn", "2i", 0.3899, 0.6155, 0.2155]], "relaxed_in": "r²SCAN", "before_relaxation": {"source": "a calculated one from the Alexandria database", "space_group": "P-1", "cell": {"a": 4.787, "b": 5.549, "c": 6.408, "alpha": 76.38, "beta": 74.4, "gamma": 75.65}, "sites": [["Rh", "1a", 0, 0, 0], ["Rh", "1c", 0, 0.5, 0], ["Rh", "2i", 0.2007, 0.294, 0.6022], ["Rh", "2i", 0.4049, 0.1141, 0.196], ["Pt", "2i", 0.1881, 0.8062, 0.6153], ["Sn", "2i", 0.3899, 0.6157, 0.2158]]}}, "run_times": {"relaxation_and_ground_state": ["The learned potential PET-MAD, first guess at the structure, which DFT may not use (10 atoms): 7 s on 4 vCPUs (Intel Xeon).", "r²SCAN single point (10 atoms, 60 k-points, spin-polarised): 21 s on 4 vCPUs (Intel Xeon).", "r²SCAN single point, 17 runs: from 7 s (10 atoms, 240 k-points, light settings) to 2.8 min (20 atoms, 308 k-points, spin-polarised) on 16 vCPUs, summing to 10 min.", "r²SCAN relaxation, 2 runs (spin-polarised): 37 s (10 atoms, 240 k-points, 5 steps) and 3.1 min (20 atoms, 308 k-points, 4 steps) on 16 vCPUs (Intel Xeon).", "r²SCAN single point with band energies, 2 runs (10 atoms, 616 k-points, bands at 371 k-points, spin-polarised): 50 to 82 s each on 16 vCPUs (Intel Xeon).", "r²SCAN single point with density of states (10 atoms, 120 k-points, 960-point k-mesh for the density of states, spin-polarised): 48 s on 16 vCPUs (Intel Xeon).", "r²SCAN+SOC single point with density of states (10 atoms, 120 k-points, 960-point k-mesh for the density of states): 94 s on 16 vCPUs (Intel Xeon).", "Together these used 4.9 vCPU-hours."]}}